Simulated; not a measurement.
{"formula": "YCo5", "space_group": "P6/mmm", "property": "Bader charges", "method": {"name": "r²SCAN, with Bader's analysis of the density", "program": "our DFT code", "known_error": "In our tests on over 100 crystals, our DFT code's and VASP's mean charges of an element differed by 0.01 e in the median, and by about 0.3 e at most, in perchlorates, where our DFT code's match a calculation with all the electrons."}, "notes": ["A Bader charge is not an oxidation state: in a salt it's usually smaller, and in an alloy it also counts how the atoms share the space.", "Our own script averages the atoms' charges, and gives any maximum of the density on a bond between two like atoms of a non-metal or metalloid to those atoms.", "Electrons between the atoms, as in an electride, count as an atom's unless the density has a maximum there.", "The remaining notes are on the crystal's structure and ground state.", "A real form can lie above another if it is made at high pressure or temperature. DFT can also misrank two forms, as r²SCAN puts rutile above anatase, and hcp Co above bcc.", "r²SCAN puts the magnetic metals Cr, Fe and Co too low in energy beside many of their compounds, so one that has been made can seem unstable, most of all where that element is among its competing phases.", "r²SCAN can give a metal moments that are too large, or that the real one lacks, and can choose the wrong order."], "caution": "The crystal's structure or ground state is in some doubt; see the notes after the results.", "structure": {"cell": {"a": 4.943, "c": 3.9}, "sites": [["Y", "1a", 0, 0, 0], ["Co", "2c", "1/3", "2/3", 0], ["Co", "3g", 0.5, 0, 0.5]], "relaxed_in": "r²SCAN", "starting_structure": "a measured one from the Crystallography Open Database"}, "values": {"mean_charges_e": {"Y": 1.67, "Co": -0.33}, "mean_basin_volumes_Å3": {"Y": 14.3, "Co": 13.7}}, "ground_state": {"method": "r²SCAN", "program": "our DFT code", "energy_above_hull_meV_per_atom": 24, "magnetic_order": "ferromagnetic"}, "notes_on_the_results": {"notes": ["The remaining notes are on the crystal's structure and ground state.", "Another structure of this formula, one built by analogy with a form of LaCo₅, in space group Imma, lies 12 meV per atom below the crystal."]}, "run_times": {"this_property": ["Our DFT code, r²SCAN single point with Bader charges (6 atoms, 1,300 k-points, spin-polarised): 25 s on 4 vCPUs (AMD EPYC)."]}}